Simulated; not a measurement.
{"formula": "NaRh2O4", "space_group": "Pnma", "property": "Bader charges", "method": {"name": "r²SCAN, with Bader's analysis of the density", "program": "our DFT code", "known_error": "In our tests on over 100 crystals, our DFT code's and VASP's mean charges of an element differed by 0.01 e in the median, and by about 0.3 e at most, in perchlorates, where our DFT code's match a calculation with all the electrons."}, "notes": ["Sites are numbered by element in the order of the structure's list, and are given only where an element's atoms differ by 0.05 e or more.", "A Bader charge is not an oxidation state: in a salt it's usually smaller, and in an alloy it also counts how the atoms share the space.", "Our own script averages the atoms' charges, and gives any maximum of the density on a bond between two like atoms of a non-metal or metalloid to those atoms.", "Electrons between the atoms, as in an electride, count as an atom's unless the density has a maximum there.", "The remaining notes are on the crystal's structure and ground state.", "Without a U, r²SCAN can turn an insulating oxide or halide with moments into a metal.", "r²SCAN can give a metal moments that are too large, or that the real one lacks, and can choose the wrong order."], "caution": "The crystal's structure or ground state is in some doubt; see the notes after the results.", "structure": {"cell": {"a": 8.992, "b": 3.053, "c": 10.681}, "sites": [["Na", "4c", 0.2379, 0.25, 0.1563], ["Rh", "4c", 0.0563, 0.25, 0.383], ["Rh", "4c", 0.0869, 0.25, 0.8975], ["O", "4c", 0.0829, 0.25, 0.5704], ["O", "4c", 0.3028, 0.25, 0.8377], ["O", "4c", 0.3829, 0.25, 0.521], ["O", "4c", 0.4683, 0.25, 0.2882]], "relaxed_in": "r²SCAN", "starting_structure": "a measured one from the Crystallography Open Database"}, "values": {"mean_charges_e": {"Na": 0.88, "Rh": 1.48, "O": -0.96}, "charges_of_unlike_sites_e": {"O1": -0.95, "O2": -0.99, "O3": -0.97, "O4": -0.94}, "mean_basin_volumes_Å3": {"Na": 7.3, "Rh": 11.4, "O": 10.8}}, "ground_state": {"method": "r²SCAN", "program": "our DFT code", "energy_above_hull_meV_per_atom": 0, "magnetic_order": "ferromagnetic", "kind_of_order_is_decided_in_this_method": false}, "notes_on_the_results": {"notes": ["The remaining notes are on the crystal's structure and ground state.", "Learned potentials relaxed some other structures of this formula and put them higher, and DFT didn't calculate them, so one may still be lower.", "The magnetic order is undecided, since the lowest states are too close to rank with confidence."]}, "run_times": {"this_property": ["Our DFT code, r²SCAN single point with Bader charges (28 atoms, 324 k-points, spin-polarised): 92 s on 16 vCPUs (AMD EPYC)."]}}